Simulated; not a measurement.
{"formula": "C4H4ClN3", "space_group": "P2_1/c", "property": "band gap", "method": {"name": "HSE06, without phonons or spin–orbit coupling, but for the values that name the coupling", "program": "dft", "known_error": ""}, "notes": ["Coordinates of k are in the reciprocal axes of the conventional cell."], "caution": "The crystal's structure or ground state is in some doubt; see the notes after the results.", "values": {"band_gap_eV": 3.42, "gap_type": "direct", "valence_top_at": "zone-boundary point k = (0.5, 0, 0)", "conduction_bottom_at": "zone-boundary point k = (0.5, 0, 0)", "least_direct_gap_eV": 3.42, "band_gap_with_spin_orbit_eV": 3.42}, "structure": {"cell": {"a": 7.057, "b": 6.555, "c": 10.996, "beta": 104.2}, "sites": [["C", "4e", 0.1772, 0.2181, 0.1331], ["C", "4e", 0.269, 0.1274, 0.7177], ["C", "4e", 0.2817, 0.5615, 0.0383], ["C", "4e", 0.3228, 0.5484, 0.1692], ["H", "4e", 0.0373, 0.5576, 0.6148], ["H", "4e", 0.1341, 0.0298, 0.2695], ["H", "4e", 0.2926, 0.151, 0.8179], ["H", "4e", 0.3906, 0.6744, 0.2274], ["N", "4e", 0.1263, 0.0395, 0.176], ["N", "4e", 0.1398, 0.2454, 0.0079], ["N", "4e", 0.1932, 0.0811, 0.4619], ["Cl", "4e", 0.3461, 0.7187, 0.4704]], "relaxed_in": "r²SCAN+rVV10", "starting_structure": "a measured one from the Crystallography Open Database"}, "ground_state": {"method": "r²SCAN+rVV10", "program": "dft", "energy_above_hull_meV_per_atom": 341, "band_gap_eV": 2.57, "magnetic_order": "none"}, "notes_on_the_results": {"notes": ["Spin–orbit coupling doesn't change the gap in r²SCAN on this structure, and so is taken not to change HSE06's.", "The remaining notes are on the crystal's structure and ground state.", "Its volume ends 8% smaller and its cell's a ends 6% shorter than in the measured structure from which it began. The calculation leaves out thermal and zero-point expansion.", "Another structure of this formula, a measured one (COD 2233704) in space group P2_1/c too, made of separate C₄H₄N₃Cl molecules whose atoms are bonded differently, lies 94 meV per atom below the crystal."]}, "run_times": {"this_property": ["HSE06 single point with band energies (48 atoms, 24 k-points, bands at 5 k-points): 41 s on 32 vCPUs (Intel Xeon).", "r²SCAN single point, 2 runs (48 atoms): 3 s (24 k-points) and 7 s (90 k-points) on 16 vCPUs (AMD EPYC).", "r²SCAN single point with band energies, 3 runs (48 atoms, 24 k-points): from 7 s (bands at 45 k-points) to 24 s (bands at 77 k-points) on 16 vCPUs, summing to 42 s.", "r²SCAN+SOC single point with band energies (48 atoms, 24 k-points, with a search for the band edges over many further k-points): 10 s on 16 vCPUs (AMD EPYC).", "Together these used 38 vCPU-minutes.", "Of these, the runs added for a study of the band edges with spin–orbit coupling (methods run: r²SCAN, r²SCAN+SOC) used 17 vCPU-minutes.", "A calculation may also rest on runs that weren't added for it."]}}